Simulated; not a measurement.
{"material": "amorphous SiO₂/largely crystalline HfO₂ with an oxide layer of 75% Nb and 25% Ba", "family": "dipole layers between amorphous silica and largely crystalline hafnia", "design": {"dopant": "Nb", "codopant": "Ba", "share": 25}, "added_cations_1e14_per_cm2": {"Ba": 1.81, "Nb": 5.44}, "method": "Learned potentials made this structure. NEP89 quenched the two films, and PET-MAD relaxed them, and then, with every mass set to 25 u, melted the middle of the stack at 5000 K, held it at 3200 K for 4.5 ps, cooled it to 1400 K in 9 ps and then to 100 K, and relaxed it. r²SCAN at 500 eV (PAW, Γ point, dipole correction) then relaxed it for up to 12 steps, towards 0.12 eV/Å. Atoms tagged 0 stayed where the potentials put them, and those tagged 2 moved as one body. The undoped stacks' and crystalline oxides' values were calculated beforehand in the DFT code, with the same PAW files. A threshold shift is the vacuum step of a blank, which is the same stack with a layer of HfO₂, less this stack's.", "check_against_measurements": "This method missed its check: for six elements, differences between mean shifts were 0.32 V off, where 0.25 was allowed and predicting no change gives 0.44. That supports a large change's direction, and not its size. The other quantities are unchecked. No measured shift was compared for Ba. No measured shift was compared for Nb.", "limits": "There is no silicon channel, gate metal or fixed charge, and the layer was put at the interface by hand. The potentials have no explicit long-range electrostatics. PET-MAD's energies favour large dipoles more than r²SCAN's do, so it probably exaggerates differences between layers. The slab's free faces can set its gap. The melt's height is fixed by an assumed volume for each oxide, which the added thickness mostly repeats.", "note": "This is one small glass. Its step scatters from glass to glass by 0.6 to 1.2 V, depending on the layer, so only the mean of many is a prediction. A state's shares are as the DFT code divides it among the atoms, and another division would give other shares.", "zero_of_the_shifts": "The blank only adds HfO₂ to HfO₂, which should shift nothing, yet its vacuum step lies 0.26 ± 0.05 V from that of the stack with no layer, for an unknown cause. So the zero of these shifts is unsure by about that much, and those from the blank were mostly more negative than the measured ones.", "threshold_shift_of_all_cells_V": {"mean": -0.672, "standard_error": 0.066, "cells": 127, "mean_from_the_stack_with_no_layer": -0.406}, "r2SCAN": {"vacuum_step_hafnia_less_silica_eV": -0.483, "slab_gap_eV": 3.173, "highest_filled_state_shares": {"Si": 0.0, "O": 0.96, "Hf": 0.04, "Nb": 0.0, "Ba": 0.0}, "lowest_empty_state_shares": {"Si": 0.01, "O": 0.32, "Hf": 0.02, "Nb": 0.64, "Ba": 0.0}, "threshold_shift_V": -0.764, "largest_force_left_eV_per_angstrom": 0.074, "dopants": {"Ba": {"effective_coordination_number": 7.2, "oxygen_bond_angstrom": 2.884, "share_of_its_oxygens_on_Si": 0.24, "share_of_its_oxygens_on_Hf": 0.53}, "Nb": {"effective_coordination_number": 4.56, "oxygen_bond_angstrom": 1.911, "share_of_its_oxygens_on_Si": 0.25, "share_of_its_oxygens_on_Hf": 0.5}}, "Si_O_Si_bridges": 42, "oxygens_on_one_Si": 12, "O_O_bonds": 0}, "structure_from_the_learned_potentials": {"cell_angstrom": [10.5, 10.5, 30.0], "elements": "Si O O O O O O Si O Si O O Si O Si Si O O O O O O O Si O Si Si Si O Si O O Si O Si O O O Si Si O O O O O O Si Si O O O O O O Si Si O O O O O Si Si O O O O Si O Si O Si Hf O O Hf O O Hf Hf Hf O O Hf O O Hf O O O O O O Hf Hf O O Hf O O O O O O O O Hf O O Hf O O Hf Hf O O Hf O O O O O O Hf O Hf O O O Hf O O O Hf Hf Hf Hf O O O O O Hf Hf Nb O Nb O O O O O O O O Ba Nb O O O O O O Nb O O Nb Nb Ba", "tags": "1110101010101110100110010101011000111110100101100001110011010011010000012111122211122211212122121112111211122212212212112221211112122121212122221111111111111111111111111", "positions_angstrom": [[10.128, 4.246, 18.328], [9.618, 2.445, 11.334], [2.481, 5.536, 15.295], [4.388, 4.452, 6.276], [2.338, 10.456, 11.412], [7.135, 4.186, 6.209], [3.208, 1.915, 9.946], [8.097, 5.47, 6.585], [7.266, 2.215, 12.323], [2.338, 1.19, 6.021], [6.344, 1.278, 10.028], [5.652, 2.505, 7.654], [5.756, 7.354, 9.772], [7.093, 6.464, 10.093], [8.25, 3.25, 11.628], [0.326, 8.301, 8.646], [8.072, 8.919, 12.044], [5.387, 7.601, 8.254], [7.51, 8.94, 7.187], [6.006, 10.481, 12.369], [3.812, 5.89, 12.989], [2.685, 3.723, 7.989], [7.8, 0.941, 7.778], [9.845, 5.343, 12.493], [9.202, 10.196, 5.632], [6.081, 1.416, 11.618], [0.176, 9.542, 5.963], [3.806, 5.216, 14.46], [9.549, 5.746, 5.884], [0.454, 3.245, 10.895], [9.443, 6.857, 12.168], [5.148, 8.707, 5.992], [6.307, 1.23, 8.425], [0.181, 9.492, 7.578], [1.746, 8.979, 11.224], [5.496, 7.953, 12.687], [9.546, 8.201, 9.725], [4.508, 6.734, 10.587], [7.359, 5.081, 9.289], [5.132, 10.328, 6.248], [8.463, 4.496, 12.617], [1.743, 5.409, 6.048], [5.978, 4.854, 8.49], [1.632, 2.913, 11.972], [0.517, 6.892, 7.855], [4.742, 2.204, 11.981], [4.14, 7.166, 12.104], [0.481, 6.482, 6.281], [0.49, 7.967, 5.496], [2.345, 2.781, 5.563], [3.814, 0.568, 5.703], [6.107, 8.839, 10.322], [1.593, 8.567, 9.657], [0.147, 4.825, 11.158], [2.765, 4.144, 6.418], [6.256, 7.944, 6.923], [7.674, 3.829, 10.229], [2.786, 8.049, 12.038], [8.501, 5.274, 8.16], [2.856, 7.908, 16.918], [6.557, 0.323, 5.586], [7.849, 10.387, 6.516], [6.44, 9.022, 11.876], [0.252, 9.015, 11.885], [1.267, 0.123, 5.391], [0.831, 2.782, 9.42], [5.297, 0.058, 7.874], [2.272, 2.344, 8.734], [1.971, 1.234, 7.604], [5.749, 4.013, 7.1], [7.004, 6.656, 6.305], [9.421, 8.24, 11.354], [10.034, 2.235, 24.174], [5.096, 1.439, 18.446], [4.686, 9.346, 18.603], [0.994, 5.952, 20.462], [0.088, 5.132, 13.88], [3.636, 3.984, 24.6], [2.194, 7.482, 23.079], [4.784, 5.732, 24.166], [3.105, 3.946, 18.696], [7.428, 9.094, 19.121], [4.8, 7.504, 20.503], [10.032, 5.734, 24.182], [6.034, 5.733, 22.582], [6.076, 0.482, 24.548], [0.77, 2.098, 20.517], [1.613, 3.977, 20.915], [8.884, 7.485, 24.609], [4.715, 0.464, 20.72], [8.888, 0.491, 24.608], [2.271, 2.166, 19.098], [8.885, 3.983, 24.604], [4.783, 9.23, 24.172], [0.618, 9.181, 20.376], [0.784, 9.228, 22.597], [1.37, 2.727, 15.654], [0.68, 4.91, 15.734], [5.341, 1.596, 15.59], [0.827, 3.986, 24.547], [7.264, 7.41, 20.984], [7.261, 0.137, 17.026], [9.993, 0.418, 20.303], [3.312, 9.231, 22.785], [2.084, 7.684, 20.983], [1.987, 0.413, 20.941], [3.321, 7.609, 19.056], [8.563, 2.236, 22.785], [0.828, 0.484, 24.547], [7.449, 7.484, 23.075], [1.207, 4.487, 17.859], [3.636, 7.482, 24.599], [10.035, 9.234, 24.184], [5.924, 5.641, 20.395], [8.562, 9.236, 22.798], [3.308, 5.733, 22.783], [8.46, 0.395, 18.914], [0.79, 2.233, 22.591], [7.039, 3.974, 21.03], [7.276, 0.462, 20.881], [0.782, 5.737, 22.595], [3.315, 2.231, 22.79], [6.077, 3.989, 24.547], [6.119, 2.194, 20.369], [3.636, 0.48, 24.603], [5.911, 9.232, 20.472], [2.042, 9.443, 18.876], [4.796, 6.487, 18.036], [1.238, 7.134, 18.743], [7.45, 0.486, 23.08], [0.129, 6.886, 16.187], [8.561, 5.736, 22.794], [6.076, 7.479, 24.543], [8.531, 7.33, 19.378], [7.447, 3.986, 23.075], [3.369, 0.455, 19.224], [4.783, 2.233, 24.179], [4.925, 3.874, 19.672], [6.037, 2.239, 22.596], [9.44, 1.061, 14.784], [0.826, 7.485, 24.557], [6.037, 9.229, 22.59], [2.198, 3.982, 23.074], [2.199, 0.482, 23.076], [2.963, 1.618, 11.96], [2.913, 1.243, 13.853], [5.427, 0.25, 16.914], [9.799, 5.536, 19.277], [5.186, 9.145, 15.837], [3.983, 3.638, 14.296], [9.998, 3.003, 19.32], [7.212, 5.836, 18.94], [9.873, 1.093, 17.534], [3.213, 0.767, 16.827], [3.817, 3.544, 16.912], [8.507, 9.056, 15.133], [0.247, 1.107, 15.955], [9.982, 7.536, 20.785], [5.09, 5.908, 15.223], [7.106, 7.286, 16.518], [9.427, 4.233, 16.867], [9.879, 8.858, 18.448], [2.953, 5.687, 19.667], [3.429, 2.178, 15.519], [0.627, 9.711, 15.951], [7.497, 2.14, 18.933], [1.03, 8.195, 17.157], [5.322, 7.333, 16.458], [6.709, 3.847, 17.068]]}, "structure_after_r2SCAN": {"cell_angstrom": [10.5, 10.5, 30.0], "elements": "Si O O O O O O Si O Si O O Si O Si Si O O O O O O O Si O Si Si Si O Si O O Si O Si O O O Si Si O O O O O O Si Si O O O O O O Si Si O O O O O Si Si O O O O Si O Si O Si Hf O O Hf O O Hf Hf Hf O O Hf O O Hf O O O O O O Hf Hf O O Hf O O O O O O O O Hf O O Hf O O Hf Hf O O Hf O O O O O O Hf O Hf O O O Hf O O O Hf Hf Hf Hf O O O O O Hf Hf Nb O Nb O O O O O O O O Ba Nb O O O O O O Nb O O Nb Nb Ba", "tags": "1110101010101110100110010101011000111110100101100001110011010011010000012111122211122211212122121112111211122212212212112221211112122121212122221111111111111111111111111", "positions_angstrom": [[11.0, 4.41, 18.214], [9.602, 2.473, 11.3], [3.197, 5.622, 15.167], [4.388, 4.452, 6.276], [2.533, 10.321, 11.506], [7.135, 4.186, 6.209], [3.19, 1.858, 9.935], [8.097, 5.47, 6.585], [7.274, 2.378, 12.368], [2.338, 1.19, 6.021], [6.438, 1.354, 10.016], [5.652, 2.505, 7.654], [5.776, 7.479, 9.768], [7.071, 6.538, 10.077], [8.324, 3.366, 11.705], [0.326, 8.301, 8.646], [8.082, 8.835, 12.064], [5.387, 7.601, 8.254], [7.51, 8.94, 7.187], [6.148, 10.587, 12.352], [4.093, 5.818, 12.746], [2.685, 3.723, 7.989], [7.8, 0.941, 7.778], [10.101, 5.368, 12.52], [9.202, 10.196, 5.632], [6.17, 1.518, 11.605], [0.176, 9.542, 5.963], [4.439, 5.284, 14.229], [9.549, 5.746, 5.884], [0.488, 3.194, 10.898], [9.641, 6.864, 12.149], [5.148, 8.707, 5.992], [6.307, 1.23, 8.425], [0.181, 9.492, 7.578], [1.742, 8.951, 11.249], [5.374, 8.126, 12.616], [9.546, 8.2, 9.717], [4.44, 6.956, 10.474], [7.348, 5.142, 9.3], [5.132, 10.328, 6.248], [8.724, 4.515, 12.762], [1.743, 5.409, 6.048], [5.978, 4.854, 8.49], [1.619, 2.752, 11.983], [0.517, 6.892, 7.855], [4.777, 2.244, 11.874], [4.106, 7.224, 12.023], [0.481, 6.482, 6.281], [0.49, 7.967, 5.496], [2.345, 2.781, 5.563], [3.814, 0.568, 5.703], [6.19, 8.948, 10.302], [1.58, 8.583, 9.669], [0.292, 4.789, 11.154], [2.765, 4.144, 6.418], [6.256, 7.944, 6.923], [7.708, 4.01, 10.356], [2.614, 7.864, 12.077], [8.501, 5.274, 8.16], [3.855, 8.1, 16.59], [6.557, 0.323, 5.586], [7.849, 10.387, 6.516], [6.464, 9.098, 11.881], [0.228, 9.122, 11.866], [1.267, 0.123, 5.391], [0.832, 2.759, 9.407], [5.297, 0.058, 7.874], [2.272, 2.344, 8.734], [1.971, 1.234, 7.604], [5.749, 4.013, 7.1], [7.004, 6.656, 6.305], [9.443, 8.24, 11.347], [11.059, 2.466, 23.882], [6.048, 1.655, 18.124], [5.7, 9.567, 18.29], [2.005, 6.177, 20.177], [0.493, 5.238, 13.827], [4.661, 4.214, 24.309], [3.218, 7.713, 22.787], [5.809, 5.963, 23.875], [4.007, 4.161, 18.55], [8.492, 9.357, 18.826], [5.838, 7.739, 20.156], [11.057, 5.965, 23.891], [7.059, 5.964, 22.29], [7.101, 0.713, 24.256], [1.759, 2.27, 20.252], [2.645, 4.174, 20.575], [9.909, 7.716, 24.317], [5.73, 0.68, 20.413], [9.912, 0.722, 24.317], [3.232, 2.338, 18.845], [9.91, 4.214, 24.312], [5.808, 9.46, 23.881], [1.648, 9.396, 20.11], [1.808, 9.458, 22.305], [2.146, 2.999, 15.524], [1.389, 5.027, 15.583], [6.094, 1.752, 15.273], [1.852, 4.216, 24.255], [8.283, 7.651, 20.695], [8.204, 0.365, 16.714], [11.013, 0.598, 19.952], [4.336, 9.462, 22.493], [3.102, 7.912, 20.688], [2.994, 0.604, 20.664], [4.331, 7.802, 18.738], [9.588, 2.466, 22.493], [1.852, 0.715, 24.255], [8.474, 7.715, 22.784], [2.071, 4.665, 17.739], [4.661, 7.713, 24.308], [11.06, 9.464, 23.892], [6.93, 5.868, 20.11], [9.587, 9.467, 22.506], [4.333, 5.964, 22.492], [9.472, 0.706, 18.565], [1.815, 2.464, 22.3], [8.044, 4.204, 20.72], [8.297, 0.726, 20.574], [1.807, 5.968, 22.303], [4.34, 2.462, 22.498], [7.102, 4.22, 24.256], [7.118, 2.427, 20.06], [4.661, 0.711, 24.312], [6.951, 9.472, 20.163], [3.045, 9.609, 18.588], [5.72, 6.64, 17.646], [2.269, 7.258, 18.429], [8.475, 0.716, 22.789], [0.974, 7.058, 15.981], [9.586, 5.966, 22.502], [7.101, 7.71, 24.251], [9.551, 7.561, 19.117], [8.472, 4.216, 22.783], [4.351, 0.642, 18.933], [5.808, 2.463, 23.888], [5.914, 4.102, 19.364], [7.062, 2.47, 22.305], [10.426, 1.145, 14.345], [1.851, 7.716, 24.265], [7.062, 9.459, 22.298], [3.223, 4.213, 22.783], [3.224, 0.712, 22.784], [3.045, 1.56, 11.969], [3.13, 1.339, 13.886], [6.379, 0.443, 16.622], [10.722, 5.698, 19.174], [6.127, 9.364, 15.518], [4.732, 3.721, 14.076], [10.882, 3.105, 19.122], [8.177, 6.126, 18.627], [10.839, 1.222, 17.093], [4.062, 0.931, 16.641], [4.634, 3.707, 16.713], [9.418, 9.146, 14.934], [1.244, 1.211, 15.496], [11.008, 7.773, 20.507], [5.751, 6.083, 14.776], [7.849, 7.321, 16.001], [10.236, 4.449, 16.789], [10.927, 8.985, 18.111], [3.998, 5.915, 19.464], [4.223, 2.377, 15.404], [1.586, 9.796, 15.606], [8.434, 2.389, 18.574], [1.977, 8.352, 16.86], [6.064, 7.498, 16.023], [7.551, 4.231, 16.764]]}, "run_times": ["melt and quench of 2 cells with the learned potential PET-MAD, 64 runs (169 atoms): 2,236 to 5,344 s each on 4 vCPUs (AMD EPYC, Intel Xeon).", "r²SCAN relaxation, 127 runs (169 atoms): 127 to 1,087 s each on 16 vCPUs (AMD EPYC, Intel Xeon).", "HSE06 single point, 4 runs (169 atoms): 777 to 958 s each on 16 vCPUs (Intel Xeon)."]}